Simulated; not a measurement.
{"formula": "MgAgSb", "space_group": "I-4c2", "property": "point defect", "of": {"defect": "Sn on Sb's site"}, "method": {"name": "HSE06 supercell at one k-point, with the atoms held where r²SCAN left them after a search in PBEsol, and corrected for its size", "program": "VASP 6.6.1, with our DFT code for the band gap and the permittivities, and pydefect 0.10.1 for the correction"}, "notes": ["Charges from +1 to −1 were calculated, in a supercell of 96 atoms whose images lie 13.0 Å apart. There, at one mean-value k-point, away from Γ, VASP relaxed eight defect structures with PBEsol, and then, with r²SCAN, the best at each charge that the defect held. A relaxation stops, often at its first step in the second functional, once it is predicted to gain under 4 meV more in the first or 8 meV in the second, and that gain is counted. One that runs out of steps may have up to 50 meV left. The size correction (after Kumagai and Oba) uses a static permittivity of 31 to 32 by axis.", "Only the nearest neighbours are listed, so longer bonds may be left out.", "A shallow level's depth isn't the hybrid's own, since the model takes its mass and permittivity from the study in r²SCAN."], "caution": "Some of these results are doubtful; see the notes after them.", "values": {"host_band_gap_eV": 0.3, "stable_charges": [0, -1], "transition_levels": [{"charges": "0/-1", "above_valence_band_eV": 0.0, "below_conduction_band_eV": 0.3, "kind": "shallow acceptor"}]}, "structure": {"cell": {"a": 9.221, "c": 12.653}, "sites": [["Mg", "16i", 0.0276, 0.2809, 0.1133], ["Ag", "4a", 0, 0, 0.25], ["Ag", "4b", 0, 0, 0], ["Ag", "8e", 0.2801, 0.2801, 0.25], ["Sb", "16i", 0.0267, 0.2661, 0.3832]], "relaxed_in": "r²SCAN", "starting_structure": "a measured one from the Crystallography Open Database"}, "ground_state": {"method": "r²SCAN", "program": "our DFT code", "energy_above_hull_meV_per_atom": 23, "magnetic_order": "none"}, "notes_on_the_results": {"notes": ["VASP then ran HSE06 on two of the defect's structures and on the perfect cell, with the atoms held. Those are the states that were stable in r²SCAN or might become so, and the hybrid hasn't tested any other charge. The valence-band top is the perfect cell's highest level, moved by r²SCAN's step from its k-point to the true top, and the gap of 0.3 eV is HSE06's by our DFT code. These values leave out spin–orbit coupling, which hardly changes the ground state's gap.", "As the Fermi level rises through the gap, the defect's charge goes from 0 to −1. (0/−1) is shallow: no deeper state of its hole was found, and a hydrogen-like model with a calculated band mass of 0.26 free-electron masses binds it by under 0.01 eV. No positive state was found to be stable in the gap.", "Counting from the valence-band top, the study from r²SCAN's energies, in the same gap, has (0/−1) shallow, under 0.01 eV from the valence-band top by a hydrogen-like model.", "At a charge of −1, it has 4 Ag at 2.84 to 2.96 Å and 5 Mg at 2.91 to 3.34 Å, where Sb had 4 Ag at 2.86 to 2.99 Å and 5 Mg at 2.96 to 3.42 Å.", "In HSE06 some of the charge is in a band at a charge of 0, so that state is left out.", "These further numbers aren't settled. A state at a charge of 0 isn't counted, since some of the charge is in a band. If it is counted, then by HSE06's own states, at 0 and −1, (0/−1) lies 0.02 eV above the valence-band top. The energy of so spread a hole depends on the cell. At its one k-point, the perfect crystal's highest filled level lies 0.19 eV below the valence-band top, and the hole gains up to 0.06 eV by exchange with itself.", "Another form of this crystal is 3 meV per atom lower, so this one may be unstable to a distortion that this supercell can't hold.", "The remaining notes are on the crystal's structure and ground state.", "In r²SCAN, a gap as narrow as this crystal's is often half the real one, or less."], "on_the_method": {"known_error": "Only two deep acceptors' levels were checked, which were 0.06 and 0.13 eV deeper than measured."}}, "run_times": {"this_property": ["Our DFT code, r²SCAN single point (24 atoms, 16 k-points): 24 s on 4 vCPUs (Intel Xeon).", "Our DFT code, HSE06 single point with band energies, 3 runs (24 atoms, 3×3×3 k-mesh): from 3.2 min (bands at 4 k-points) to 5.4 min (bands at 10 k-points) on 32 vCPUs (Intel Xeon), summing to 14 min.", "Our DFT code, r²SCAN single point with band energies (24 atoms, 75 k-points, bands at 4 k-points): 71 s on 4 vCPUs (Intel Xeon).", "Our DFT code, r²SCAN DFPT Γ-point phonons, permittivity and Born charges with their ground state (24 atoms, 75 k-points, 8×8×8 k-mesh for the density and further k-points of its own for the field's response): 21 min on 16 vCPUs (Intel Xeon).", "pydefect, finite-size charge corrections, 8 runs: 2 s each on 4 vCPUs (AMD EPYC), summing to 16 s.", "Its runs, timed or not, include those on the perfect crystal, and the semilocal search for the defect's structures."]}}